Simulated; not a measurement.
{"formula": "Cd3SiO5", "space_group": "P4/nmm", "property": "point defect", "of": {"defect": "interstitial Si"}, "method": {"name": "HSE06 supercell at one k-point, with the atoms held where r²SCAN left them after a search in PBEsol, and corrected for its size", "program": "VASP 6.6.1, with our DFT code for the band gap and the permittivities, and pydefect 0.10.1 for the correction"}, "notes": ["Charges from +4 to 0 were calculated, in a supercell of 72 atoms whose images lie 10.0 Å apart. There, at one mean-value k-point, away from Γ, VASP relaxed 20 defect structures with PBEsol, and then, with r²SCAN, the best at each charge that the defect held. A relaxation stops, often at its first step in the second functional, once it is predicted to gain under 4 meV more in the first or 8 meV in the second, and that gain is counted. One that runs out of steps may have up to 50 meV left. The size correction (after Kumagai and Oba) uses a static permittivity of 9.4 to 19.2 by axis.", "The remaining notes are on the crystal's structure and ground state.", "The gap of an oxide of Zn, Cd, In or tetravalent Sn in r²SCAN is often half the real one."], "caution": "Some of these results are doubtful; see the notes after them.", "values": {"host_band_gap_eV": 2.52, "stable_charges": null, "transition_levels": [{"charges": "+4/+2", "above_valence_band_eV": null, "below_conduction_band_eV": null}, {"charges": "+2/+1", "above_valence_band_eV": null, "below_conduction_band_eV": null}, {"charges": "+1/0", "above_valence_band_eV": null, "below_conduction_band_eV": null}]}, "structure": {"origin_choice": 2, "cell": {"a": 6.827, "c": 4.997}, "sites": [["Cd", "2c", 0.25, 0.25, 0.4647], ["Cd", "4d", 0, 0, 0], ["Si", "2b", 0.75, 0.25, 0.5], ["O", "2c", 0.25, 0.25, 0.8938], ["O", "8i", 0.25, 0.5607, 0.3008]], "relaxed_in": "r²SCAN", "starting_structure": "a calculated one from the Materials Project"}, "ground_state": {"method": "r²SCAN", "program": "our DFT code", "energy_above_hull_meV_per_atom": 1, "magnetic_order": "none"}, "notes_on_the_results": {"notes": ["VASP then ran HSE06 on four of the defect's structures and on the perfect cell, with the atoms held. Those are the states that were stable in r²SCAN or might become so, and the hybrid hasn't tested any other charge. The valence-band top is the perfect cell's highest level, moved by r²SCAN's step from its k-point to the true top, and the gap of 2.5 eV is HSE06's by our DFT code.", "As the Fermi level rises through the gap, the defect's charge seems to go from +4 to +2, then +1, then 0. (+4/+2) isn't settled: at a charge of +3, no state was found that holds its electron, but with a calculated band mass of 0.28 free-electron masses that would be bound too tightly for a hydrogen-like model. Whatever that state's energy, the charges +4 and +2 cross 2.08 eV above the valence-band top and 0.43 eV below the conduction-band bottom. The charge of +2 may not be stable at all, since the state at a charge of +3 may lie lower. (+2/+1) is shallow: no deeper state of its electron was found, and a hydrogen-like model with a calculated band mass of 0.28 free-electron masses binds it by roughly 0.067 eV. (+1/0) is shallow: no deeper state of its electron was found, and a hydrogen-like model with a calculated band mass of 0.28 free-electron masses binds it by roughly 0.017 eV. No negative state was found to be stable in the gap.", "Counting from the valence-band top, the study from r²SCAN's energies, in the same gap, has (+4/+2) unsettled at 2.05 eV; (+2/+1) shallow, about 0.067 eV from the conduction-band bottom by a hydrogen-like model; (+1/0) shallow, about 0.017 eV from the conduction-band bottom by a hydrogen-like model.", "At a charge of +2, it has 3 O at 1.64 to 1.69 Å, and 2 Cd atoms have moved 0.8 to 1.0 Å away from it. At a charge of +4, it has 6 O at 1.73 to 1.99 Å, and one Cd atom has moved 2.4 Å away from it.", "In HSE06 some of the charge is in a band at a charge of +1, so that state is left out.", "No run was made at a negative charge, since the search stops where PBEsol shows no level of the defect's own for more electrons, so such a state isn't ruled out.", "These further numbers aren't settled. A state at a charge of +1 isn't counted, since some of the charge is in a band. If it is counted, then by HSE06's own states, at +4, +3, +2 and +1, (+2/+1) lies 0.39 eV inside the conduction band, and (+4/+3) lies 1.10 eV inside the conduction band. The energy of so spread an electron depends on the cell. At its one k-point, the perfect crystal's lowest empty level lies 0.76 eV above the conduction-band bottom, and the electron gains up to 0.14 eV by exchange with itself.", "Only its likeliest places were calculated, so a lower one may have been missed. At a charge of +4 it has pushed one Cd so far that it may have taken that atom's site, and left that atom as the interstitial. The two may then cost less apart. Only the nearest neighbours are listed, so longer bonds may be left out.", "HSE06 often makes so wide a gap too narrow, by a few tenths of an eV or, in the widest, by over 2 eV, so levels may lie further from one edge or both than is given, and one just inside the true gap may be missed."], "on_the_method": {"known_error": "This sort of defect wasn't checked systematically, but donors' levels deeper than 0.1 eV were 0.3 eV from measured ones on average, and anion vacancies' 0.5 eV."}}, "run_times": {"this_property": ["Our DFT code, r²SCAN single point (18 atoms, 48 k-points): 8 s on 4 vCPUs (Intel Xeon 6975P-C).", "Our DFT code, HSE06 single point with band energies (18 atoms, 54 k-points, bands at 1 k-point): 34 s on 16 vCPUs (AMD EPYC).", "Our DFT code, r²SCAN single point with band energies (18 atoms, 108 k-points, bands at 4 k-points): 18 s on 4 vCPUs (AMD EPYC).", "Our DFT code, r²SCAN DFPT Γ-point phonons, permittivity and Born charges with their ground state (18 atoms, 72 k-points, further k-points of its own for the field's response): 83 s on 16 vCPUs (AMD EPYC).", "pydefect, finite-size charge corrections, 22 runs: 2 to 3 s each on 4 vCPUs (AMD EPYC), summing to 55 s.", "Its runs, timed or not, include those on the perfect crystal, and the semilocal search for the defect's structures."]}}